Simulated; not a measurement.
{"formula": "ZrTiCuGa", "space_group": "F-43m", "property": "plasma frequency and Fermi velocity", "method": {"name": "r²SCAN", "program": "The DFT code and BoltzTraP2 26.3.1", "known_error": "In our tests on 28 metals, its plasma frequencies missed the measured ones by 13% in the median and were mostly too high, most of all in the magnets Fe and FeSn, at 1.7 and 2.6 times the measured."}, "notes": ["BoltzTraP2 interpolated the bands from 520 irreducible k-points. The sums over the Fermi surface are at 300 K, without spin–orbit coupling. The plasma frequency is Drude's, unscreened. All electrons are taken to have one mean free path λ, which isn't calculated. Correlations that make electrons heavier are left out.", "These are the figures of the magnetic order that is given, and can change much with that order."], "caution": "The crystal's structure or ground state is in some doubt; see the notes after the results.", "structure": {"cell": {"a": 6.429}, "sites": [["Zr", "4a", 0, 0, 0], ["Ti", "4b", 0.5, 0.5, 0.5], ["Cu", "4c", 0.25, 0.25, 0.25], ["Ga", "4d", 0.75, 0.75, 0.75]], "relaxed_in": "r²SCAN", "starting_structure": "a calculated one from the Alexandria database"}, "values": {"plasma_frequency_eV": 1.59, "rms_fermi_velocity_1e5_m_per_s": 2.03, "resistivity_times_mean_free_path_1e-16_ohm_m2": 43.7}, "ground_state": {"method": "r²SCAN", "program": "dft", "energy_above_hull_meV_per_atom": 104, "magnetic_order": "antiferromagnetic"}, "notes_on_the_results": {"notes": ["On their own k-mesh, these sums have 0.39 states per eV and atom at the Fermi level.", "The remaining notes are on the crystal's structure and ground state.", "Only some starts reach its moments, and DFT often gives such a metal moments that the real one lacks, so this one's may not be real.", "In its magnetic order, a distortion strains the crystal by up to 1.0%, which is averaged out in the structure that is given."]}, "run_times": {"this_property": ["r²SCAN single point with band energies, 8 runs (16 atoms, 864 k-points, spin-polarised): from 59 s (bands at 30 k-points) to 4.8 min (bands at 320 k-points) on 16 vCPUs (Intel Xeon), summing to 23 min.", "BoltzTraP2, band interpolation and Boltzmann transport, 4 runs (16 atoms, 16 bands): from 4 s (30 irreducible k-points) to 7 s (520 irreducible k-points) on 4 vCPUs (AMD EPYC), summing to 22 s.", "Together these used 6.1 vCPU-hours."]}}